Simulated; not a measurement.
{"formula": "CaZnSi2O6", "space_group": "C2/c", "property": "effective masses", "method": {"name": "r²SCAN without spin–orbit coupling or phonons, as the bare bands' conductivity masses, averaged over each edge's carriers at 300 K", "program": "The DFT code and BoltzTraP2 26.3.1", "known_error": "We have no test on bands as narrow as its holes', whose masses depend strongly on the functional, and whose real carriers often hop as small polarons, while in our tests the electrons' masses of 12 semiconductors were 8% off HSE06's."}, "notes": ["A carrier's mass is the harmonic mean over directions.", "The distance to the next band is the least at one k-point, among the states within 0.1 eV of the edge.", "Coordinates of k are in the reciprocal axes of the conventional cell.", "The remaining notes are on the crystal's structure and ground state.", "A crystal with this formula and space group has been made, but this one began from another, predicted structure, and needn't have the same arrangement of atoms.", "The gap in r²SCAN is typically 20 to 30% too narrow, by our tests."], "values": {"electron_mass_mₑ": 0.5, "electron_masses_by_direction_mₑ": {"at 8° from the normal to the ab plane": 0.45, "along b": 0.52, "at 8° from a": 0.55}, "electron_density_of_states_mass_mₑ": 0.5, "effective_density_of_conduction_states_at_300_K_per_cm3": 8.8e+18, "conduction_bottom_at": "Γ", "distance_to_the_next_conduction_band_eV": 2.33, "hole_mass_mₑ": 7.1, "hole_masses_by_direction_mₑ": {"along b": 5.5, "at 9° from a": 7.4, "at 9° from the normal to the ab plane": 9.5}, "hole_density_of_states_mass_mₑ": 7.0, "effective_density_of_valence_states_at_300_K_per_cm3": 4.7e+20, "valence_top_at": "zone-boundary point k = (0, 1, 0)", "distance_to_the_next_valence_band_eV": 0.0}, "structure": {"cell": {"a": 9.942, "b": 9.827, "c": 5.454, "beta": 110.84}, "sites": [["Ca", "4e", 0, 0.1089, 0.25], ["Zn", "4e", 0, 0.7638, 0.25], ["Si", "8f", 0.1952, 0.42, 0.1963], ["O", "8f", 0.1131, 0.2773, 0.1032], ["O", "8f", 0.1299, 0.0896, 0.6872], ["O", "8f", 0.1497, 0.4797, 0.4382]], "relaxed_in": "r²SCAN", "starting_structure": "a calculated one from the Alexandria database"}, "ground_state": {"method": "r²SCAN", "program": "dft", "energy_above_hull_meV_per_atom": 33, "magnetic_order": "none"}, "notes_on_the_results": {"notes": ["The remaining notes are on the crystal's structure and ground state.", "Another structure of this formula, a measured one (COD 2014614) in space group C2/c too but with its atoms arranged differently, lies 24 meV per atom below the crystal."]}, "run_times": {"this_property": ["r²SCAN single point with band energies, 5 runs (20 atoms, 40 k-points): from 10 s (bands at 72 k-points) to 17 s (bands at 293 k-points) on 16 vCPUs (AMD EPYC), summing to 64 s.", "BoltzTraP2, band interpolation and Boltzmann transport (20 atoms, 8 bands, 444 irreducible k-points): 7 s on 4 vCPUs (AMD EPYC).", "Together these used 18 vCPU-minutes."]}}